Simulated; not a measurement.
{"formula": "FeSb3(PO4)4", "space_group": "Pm", "property": "effective masses", "method": {"name": "r²SCAN+U without spin–orbit coupling or phonons, as the bare bands' conductivity masses, averaged over each edge's carriers at 300 K", "program": "The DFT code and BoltzTraP2 26.3.1"}, "notes": ["A carrier's mass is the harmonic mean over directions.", "The distance to the next band is the least at one k-point, among the states within 0.1 eV of the edge.", "The moments are held in their order, which a real crystal may have lost at 300 K. Another order, even of nearly the same energy, can halve or double a heavy mass.", "Values are capped at 50 mₑ. A heavier mass is only rough, and the interpolation's noise can make it far too light.", "These masses can depend strongly on the U, and with the same U two codes differed by a quarter in one of our tests. Real carriers in such a crystal may hop as small polarons, which are left out.", "The remaining notes are on the crystal's structure and ground state.", "In our tests on oxides, the gap in r²SCAN with a U missed measured ones by 0.5 eV on average, and was about as often too wide as too narrow.", "r²SCAN+U can choose the wrong magnetic order, or give one to a crystal that really has none."], "caution": "Some of these results are doubtful; see the notes after them.", "structure": {"cell": {"a": 4.979, "b": 6.547, "c": 9.931, "beta": 96.97}, "sites": [["Fe", "1a", 0.0132, 0, -0.0032], ["Sb", "1a", 0.0824, 0, 0.4424], ["Sb", "1b", 0.5879, 0.5, 0.1082], ["Sb", "1b", 0.6787, 0.5, 0.5931], ["P", "1a", 0.6054, 0, 0.1762], ["P", "1a", 0.6871, 0, 0.6853], ["P", "1b", 0.0245, 0.5, 0.8977], ["P", "1b", 0.0808, 0.5, 0.3726], ["O", "1a", 0.2979, 0, 0.1532], ["O", "1a", 0.6961, 0, 0.3295], ["O", "1a", 0.7706, 0, 0.8386], ["O", "1a", 0.9589, 0, 0.6219], ["O", "1b", 0.0159, 0.5, 0.742], ["O", "1b", 0.3848, 0.5, 0.3816], ["O", "1b", 0.7226, 0.5, 0.9277], ["O", "1b", 0.9664, 0.5, 0.2231], ["O", "2c", 0.163, 0.3041, 0.9584], ["O", "2c", 0.5227, 0.1895, 0.6388], ["O", "2c", 0.7339, 0.1785, 0.1039], ["O", "2c", 0.9657, 0.3198, 0.452]], "relaxed_in": "r²SCAN+U (U = 2.5 eV on Fe)", "starting_structure": "a calculated one from the Alexandria database"}, "values": {"electron_mass_mₑ": "over 50", "electron_masses_by_direction_mₑ": {"along b": "over 50", "at 6° from a": "over 50", "at 6° from the normal to the ab plane": "over 50"}, "electron_density_of_states_mass_mₑ": 23, "effective_density_of_conduction_states_at_300_K_per_cm3": 2.8e+21, "distance_to_the_next_conduction_band_of_its_spin_eV": 0.03, "hole_mass_mₑ": 1.5, "hole_masses_by_direction_mₑ": {"along b": 0.58, "at 2° from a": 4.1, "at 2° from the normal to the ab plane": 44}, "hole_density_of_states_mass_mₑ": 3.2, "effective_density_of_valence_states_at_300_K_per_cm3": 1.5e+20, "distance_to_the_next_valence_band_of_its_spin_eV": 0.44}, "ground_state": {"method": "r²SCAN+U", "program": "dft", "energy_above_hull_meV_per_atom": 73, "magnetic_order": "antiferromagnetic"}, "notes_on_the_results": {"notes": ["Electrons: 320 mₑ along b, 1000 at 6° from a and 1700 at 6° from the normal to the ab plane, with a harmonic mean of 630. Their density-of-states mass, with all bands and valleys, is 23.3 mₑ. At the edge's own wavevector, the next band of its spin lies 0.05 eV higher. Among the states within 0.1 eV of the edge, that vertical distance falls to about 0.03 eV.", "The gap of these bands, 1.05 eV, is well under HSE06's, 1.90, but HSE06 can overstate the gaps of such compounds, so either may be the nearer.", "The magnetic cell is twice as large as the crystal's primitive cell. That folds the bands, so the next band can be the same one, brought from another wavevector."], "on_the_method": {"known_error": "We have no test on magnets or on bands as narrow as its electrons', whose masses depend strongly on the functional and the U, and whose real carriers often hop as small polarons."}}, "run_times": {"this_property": ["r²SCAN+U single point with band energies, 6 runs (48 atoms, 60 k-points, spin-polarised): from 44 s (bands at 2 k-points) to 11 min (bands at 320 k-points) on 16 vCPUs (AMD EPYC), summing to 37 min.", "BoltzTraP2, band interpolation and Boltzmann transport (48 atoms, 12 bands, 482 irreducible k-points): 3 s on 4 vCPUs (AMD EPYC).", "Together these used 9.8 vCPU-hours."]}}